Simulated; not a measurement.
{"formula": "Sr4Ga3Sn", "space_group": "Pmm2", "property": "orbital make-up of the electronic states", "method": {"name": "r²SCAN, with Löwdin's projections of the states", "program": "our DFT code", "known_error": "In our tests on 61 crystals, our DFT code and VASP agreed within 0.05 eV on a centre and 1 point on a share nine times in ten, but another choice of orbitals often changes a share by 10 to 60% of itself, and typically moves a centre by 0.1 eV, or by 0.3 for an early metal's d and 0.7 for a metal's p."}, "notes": ["Our DFT code projects the states on free atoms' orbitals, made orthogonal by Löwdin's method, and our own script averages over energy, so counts and shares are approximate.", "A shell's centre is the mean energy of the middle 80% of its filled states, over all its element's atoms, and its marks are the means around their 10% and 90% points. Its count includes its share of the bonds, so a formally empty shell has one too.", "Energies are from the Fermi level, and states are counted down to −17 eV. A shell may have gaps between its marks, so its centre is a mean and needn't be a level. Weight in a distant band can pull a mark far out, and the centre too.", "Densities of states are of both spins, and are converged to about 5%, except beside narrow peaks and in dips. Those at the Fermi level are averaged over about 0.1 eV, so beside a steep edge they take in its tail.", "The rest of the states lies in shells that aren't named, such as most elements' outer s, or in no orbital, as between the atoms. Most metals' empty p shells aren't projected on, so their neighbours' counts and shares take in part of that weight.", "The empty d shell of Sr is projected on for the shares, and not for the counts.", "The d shell of Sr is wide enough to take in part of the neighbours' states, so its weight at the Fermi level can be too high.", "These states are calculated without spin–orbit coupling, which would split Sn 5p."], "caution": "The crystal's structure or ground state is in some doubt; see the notes after the results.", "values": {"filled_shells": {"Ga 4s": {"electrons_per_atom": 1.4, "centre_eV": -5.83, "lower_mark_eV": -7.9, "upper_mark_eV": -2.8}, "Ga 4p": {"electrons_per_atom": 2.8, "centre_eV": -1.47, "lower_mark_eV": -5.1, "upper_mark_eV": -0.3}, "Sn 5s": {"electrons_per_atom": 1.5, "centre_eV": -7.05, "lower_mark_eV": -8.4, "upper_mark_eV": -4.1}, "Sn 5p": {"electrons_per_atom": 3.6, "centre_eV": -1.68, "lower_mark_eV": -4.5, "upper_mark_eV": -0.6}}, "states_at_the_fermi_level_per_eV_per_atom": 0.59, "mean_states_per_eV_per_atom_in_ranges_from_the_fermi_level": {"−1.5 to 0 eV": 0.7, "−0.3 to 0 eV": 0.59, "0 to 0.3 eV": 0.54, "0 to 1.5 eV": 0.53}, "shares_at_the_fermi_level_percent": {"Ga 4p": 46, "Sr 4d": 42, "Sn 5p": 5, "Ga 4s": 1, "the rest": 6}, "states_at_the_fermi_level_per_eV_per_atom_of_its_element": {"Sr 4d": 0.49, "Ga 4s": 0.017, "Ga 4p": 0.71, "Sn 5s": 0.012, "Sn 5p": 0.23}}, "structure": {"cell": {"a": 4.456, "b": 4.86, "c": 11.884}, "sites": [["Sr", "1a", 0, 0, 0], ["Sr", "1b", 0, 0.5, 0.4971], ["Sr", "1c", 0.5, 0, 0.7137], ["Sr", "1d", 0.5, 0.5, 0.2215], ["Ga", "1a", 0, 0, 0.3023], ["Ga", "1b", 0, 0.5, 0.7836], ["Ga", "1c", 0.5, 0, 0.4147], ["Sn", "1d", 0.5, 0.5, 0.9262]], "relaxed_in": "r²SCAN", "starting_structure": "a calculated one from the Alexandria database"}, "ground_state": {"method": "r²SCAN", "program": "our DFT code", "energy_above_hull_meV_per_atom": 60, "magnetic_order": "ferromagnetic", "kind_of_order_is_decided_in_this_method": false}, "notes_on_the_results": {"notes": ["Within 1.5 eV of the Fermi level the density of states, per eV and atom and averaged over about 0.1 eV, is highest (0.97) at −0.60 eV. It stays above half of that from −1.98 to +0.23 eV, which reaches beyond those 1.5 eV. Within 1.5 eV of the Fermi level it is lowest (0.35) at +0.50 eV.", "The remaining notes are on the crystal's structure and ground state.", "The magnetic order is undecided, since no order with opposed spins was tried. DFT often gives a metal weak moments that the real one lacks, so this one's may not be real."]}, "run_times": {"this_property": ["Our DFT code, r²SCAN single point with density of states, 4 runs (8 atoms, 1,260-point k-mesh for the density of states, spin-polarised): from 1.7 min (168 k-points) to 3.1 min (660 k-points) on 16 vCPUs (AMD EPYC), summing to 9.2 min.", "Of these, the runs added for the analysis of the shells (methods run: r²SCAN) used 79 vCPU-minutes.", "Of these, the runs added for the analysis of the Fermi level (methods run: r²SCAN) used 69 vCPU-minutes.", "A calculation may also rest on runs that weren't added for it."]}}